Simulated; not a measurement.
{"formula": "SrTaF7", "space_group": "P2_1/m", "property": "surface energy and band edges", "of": {"face": "(0 1 0)", "termination": "F, with F at 0.36 Å and SrTaF3 at 1.61 Å beneath it as cut"}, "method": {"name": "r²SCAN on a slab, with HSE06 for the band edges that are marked so", "program": "dft", "known_error": "In our tests on ten faces, ionisation energies were on average 0.4 eV off in HSE06 and 0.8 in r²SCAN, and up to 1.1 and 1.7 too low (MgO), and seven faces' affinities 0.3 and 0.4 eV off on average, and up to 0.9 and 1.2; the surface energy is untested."}, "notes": ["The band edges are the crystal's own, and leave out the face's states in the gap.", "The cut breaks 12.2 Sr–F (2.57 to 2.62 Å) bonds per nm², for the two new faces together.", "The slab is bare and stoichiometric. A learned potential (PET-OMat) chose its cut and starting positions, from which r²SCAN relaxed it, with its middle held. A reconstruction may have been missed.", "The values leave out spin–orbit coupling.", "The remaining notes are on the crystal's structure and ground state.", "The gap of a halide in r²SCAN is typically 25 to 35% too narrow, by our tests."], "caution": "Some of these results are doubtful; see the notes after them.", "values": {"surface_energy_J_per_m2": 0.31, "ionisation_energy_eV": 9.91, "electron_affinity_eV": 3.6, "ionisation_energy_hse06_eV": 11.09, "electron_affinity_hse06_eV": 3.2, "gap_at_face_eV": 6.01, "filled_surface_states_above_valence_top_eV": 0.29, "tensile_surface_stress_averaged_over_directions_N_per_m": 0.9, "outer_atoms_move_out_from_slab_middle_A": {"F": 0.14}}, "structure": {"cell": {"a": 4.875, "b": 7.218, "c": 6.718, "beta": 94.29}, "sites": [["Sr", "2e", 0.031, 0.25, 0.3169], ["Ta", "2e", 0.4644, 0.25, 0.7817], ["F", "2e", 0.1671, 0.25, 0.9542], ["F", "2e", 0.5837, 0.25, 0.5053], ["F", "2e", 0.649, 0.25, 0.0514], ["F", "4f", 0.1923, 0.0758, 0.6412], ["F", "4f", 0.3239, 0.5264, 0.2155]], "relaxed_in": "r²SCAN", "starting_structure": "a calculated one from the Materials Project", "slab": {"atoms": 54, "thickness_A": 21.7, "surface_cell": {"a": 4.87, "b": 6.72, "gamma": 94.3}}}, "ground_state": {"method": "r²SCAN", "program": "dft", "energy_above_hull_meV_per_atom": 0, "magnetic_order": "none"}, "notes_on_the_results": {"notes": ["The gap is wider than any in our tests, so the band edges may be off by more than in those."]}, "run_times": {"this_property": ["The learned potential PET-OMat, first guess at the structure, which DFT may not use (18 atoms): 15 s on 4 vCPUs (AMD EPYC).", "The learned potential PET-OMat, screening and relaxations of candidate slabs, 3 runs (at most 128 atoms): from 1.9 min (1 face) to 10 min (15 faces) on 16 vCPUs (AMD EPYC), summing to 15 min.", "r²SCAN relaxation in a fixed cell, 8 runs (cell with vacuum): from 21 s (36 atoms, 12 k-points, 7 steps) to 47 s (90 atoms, 9 k-points, 7 steps) on 16 vCPUs (AMD EPYC), summing to 4.1 min.", "r²SCAN single point, 8 runs (cell with vacuum): from 11 s (36 atoms, 15 k-points) to 29 s (90 atoms, 9 k-points) on 16 vCPUs (AMD EPYC), summing to 2.4 min.", "r²SCAN single point, 7 runs: from 12 s (18 atoms, 54 k-points) to 61 s (54 atoms, 4 k-points, cell with vacuum) on 4 vCPUs (AMD EPYC), summing to 3.6 min.", "r²SCAN single point with band energies, 4 runs (cell with vacuum): from 47 s (54 atoms, 15 k-points, bands at 22 k-points) to 62 s (90 atoms, 9 k-points, bands at 16 k-points) on 16 vCPUs (AMD EPYC), summing to 3.7 min.", "r²SCAN single point with band energies, 2 runs (18 atoms, bands at 1 k-point): 10 s (24 k-points) and 12 s (36 k-points) on 4 vCPUs (AMD EPYC).", "HSE06 single point with band energies (18 atoms, 24 k-points, bands at 2 k-points): 18 s on 16 vCPUs (AMD EPYC).", "HSE06 single point, 4 runs (cell with vacuum): from 3.2 min (36 atoms, 6 k-points) to 16 min (54 atoms, 4 k-points) on 16 vCPUs (AMD EPYC), summing to 38 min.", "Together these used 17 vCPU-hours.", "These runs were for 4 cuts of its faces together."]}}